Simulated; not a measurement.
{"formula": "LaVO2(IO3)4·H2O", "space_group": "P2_1", "property": "refractive index and optical absorption", "method": {"name": "r²SCAN by independent particles, moved to HSE06's gap, without excitons, local fields, phonons or spin–orbit coupling", "program": "dft", "known_error": "In our tests on 54 crystals with direct gaps over 1.2 eV, it missed the refractive index measured below the gap by 3% on average, while Abbe numbers were about a quarter too high, and absorption near the edge was often only half the measured."}, "notes": ["If p, d or f levels of I form a band edge, spin–orbit coupling mixes them, which can brighten a weak or forbidden transition, though not one that parity forbids, and can shrink the spread between polarisations. r²SCAN misplaces the f levels of La, so the transitions from or to them are unreliable.", "The onsets share the error of HSE06's gap. In our tests on 35 oxides of early transition metals to which it gave over 4 eV, HSE06's gap was always wider than the measured one, mostly an edge of absorption, by 1.0 eV on average.", "Coordinates of k are in the reciprocal axes of the conventional cell.", "The remaining notes are on the crystal's structure and ground state.", "In our tests on thirteen oxides of pentavalent V, the gap in r²SCAN was from 13% narrower than the measured one to 30% wider, and more often wider."], "caution": "The crystal's structure or ground state is in some doubt; see the notes after the results.", "values": {"refractive_index_at_long_wavelengths": 1.99, "electronic_permittivity": 3.97, "refractive_index_at_589_nm": 2.05, "refractive_index_at_589_nm_by_polarisation": {"nearly perpendicular to the ab plane": 1.99, "at 3° from a": 2.06, "along b": 2.08}, "birefringence_at_long_wavelengths": 0.078, "birefringence_at_589_nm": 0.09, "abbe_number": 27, "onset_of_direct_absorption_at_1_per_μm_eV": 4.45, "onset_above_band_gap_eV": 0.05, "onset_of_direct_absorption_at_10_per_μm_eV": 4.82, "direct_absorption_at_589_nm_per_μm": 0, "efficiency_of_an_ideal_solar_cell_0.5_μm_thick_by_direct_absorption_percent": 0.0}, "structure": {"cell": {"a": 7.077, "b": 14.275, "c": 7.18, "beta": 116.73}, "sites": [["La", "2a", 0.0845, 0.0002, 0.4328], ["V", "2a", 0.4174, 0.3281, 0.2074], ["H", "2a", 0.2599, 0.7278, 0.3958], ["H", "2a", 0.0559, 0.722, 0.1839], ["I", "2a", 0.165, 0.8712, 0.9619], ["I", "2a", 0.2491, 0.2527, 0.6843], ["I", "2a", 0.2565, 0.5522, 0.14], ["I", "2a", 0.4672, 0.0962, 0.2361], ["O", "2a", 0.0445, 0.5964, 0.9036], ["O", "2a", 0.0539, 0.3434, 0.5727], ["O", "2a", 0.0749, 0.1553, 0.5682], ["O", "2a", 0.0947, 0.9718, 0.7897], ["O", "2a", 0.2446, 0.9345, 0.2029], ["O", "2a", 0.2111, 0.7201, 0.2458], ["O", "2a", 0.2298, 0.2462, 0.933], ["O", "2a", 0.2281, 0.43, 0.0288], ["O", "2a", 0.2672, 0.2974, 0.3147], ["O", "2a", 0.2937, 0.5292, 0.6468], ["O", "2a", 0.4066, 0.9012, 0.6294], ["O", "2a", 0.4006, 0.0949, 0.4523], ["O", "2a", 0.406, 0.7142, 0.7051], ["O", "2a", 0.4319, 0.8459, 1.0021], ["O", "2a", 0.4815, 0.5932, 0.109]], "relaxed_in": "r²SCAN", "starting_structure": "a calculated one from the Materials Project"}, "ground_state": {"method": "r²SCAN", "program": "dft", "energy_above_hull_meV_per_atom": 0, "magnetic_order": "none"}, "notes_on_the_results": {"notes": ["Every transition is moved up by 1.21 eV, which makes the least direct gap 4.41 eV, as in HSE06. That is also its band gap, to within 0.02 eV.", "The transition across r²SCAN's least direct gap, at the zone-boundary point k = (0.5, 0, −0.5), is weak: its Kane energy 2|p|²/m is 0.03 eV, as a mean over polarisations. The first transition at that point whose mean Kane energy is 1 eV or more lies 0.96 eV higher.", "Some polarisation reaches 1 per μm at 4.42 eV, and at 4.64 eV all of them do, a spread of 0.22 eV. The first polarisation lies along b and the last nearly perpendicular to the ab plane, 90° apart.", "Up to 11 eV, the mean ε₂, smoothed by 0.1 eV, has a peak of 5.3 at 6.5 eV.", "The remaining notes are on the crystal's structure and ground state.", "The crystal's relaxation moved far from the starting structure."]}, "run_times": {"this_property": ["HSE06 single point with band energies (46 atoms, 10 k-points, bands at 7 k-points): 67 s on 32 vCPUs (Intel Xeon).", "r²SCAN single point with independent-particle optics (46 atoms, 32 k-points, 356 bands, k·p interpolation between the k-points): 1.9 min on 16 vCPUs (Intel Xeon).", "r²SCAN single point with independent-particle optics (46 atoms, 32 k-points, 1 k-point for the optics, 106 empty bands): 70 s on 16 vCPUs (Intel Xeon).", "Together these used 85 vCPU-minutes."]}}